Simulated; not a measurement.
{"material": "Au(001) on Pd₂Si(0001) (Fe₂P structure)", "family": "metal films on silicides and a germanide", "design": {"metal": "Au(001)", "substrate": "Pd2Si(0001)"}, "interface": "Au(001) on Pd₂Si(0001) (Fe₂P structure)", "metal_structure": "fcc", "model": "A clean film on a clean face, at 0 K. It is strained to a common cell with at least six of its atoms to a layer, and never to a smaller one or a multiple of that, even where the two lattices match, so it usually meets the face at many different sites. The work of adhesion is the work to part them, or twice the metal's surface energy if that is less. The contact angle follows from it by the Young–Dupré equation.", "method": "r²SCAN+rVV10 with PAW at 450 eV, in the DFT code. The learned potential PET-MAD searched for the face's reconstruction and the film's placing, and DFT relaxed the lowest that it found, with the ceramic's lower half held and the film's outer layers rigid. There is no dipole correction. Each material's crystal and surface energy, and an insulator's band edges, were calculated once beforehand, and aren't among this design's timed runs.", "check_against_measurements": {"summary": "No measurement of wetting was found for these crystals, so the values are unchecked. On insulating oxides and halides, the same method's changes were 0.73 J/m² off, against 0.84 for predicting none.", "properties": {}}, "caution": "Some of these results are doubtful; see the notes after them.", "work_of_adhesion_J_per_m2": 2.68, "work_to_part_J_per_m2": 2.68, "work_to_part_before_sides_relax_J_per_m2": 3.05, "work_to_part_by_PET_MAD_J_per_m2": 2.14, "contact_angle_degrees": 22, "metal_surface_energy_J_per_m2": 1.39, "ceramic_surface_energy_mean_of_both_faces_J_per_m2": 1.91, "first_layer_above_highest_ceramic_atom_angstrom": 1.89, "first_layer_to_nearest_ceramic_atom": {"Au–Pd": {"least_angstrom": 2.63, "mean_angstrom": 2.74}, "Au–Si": {"least_angstrom": 2.44, "mean_angstrom": 2.98}}, "in_the_top_angstrom_of_a_cell_of_the_bare_face": "1 Si and 3 Pd", "area_angstrom2": 108.4, "film_principal_strains": [0.0553, -0.0597], "angle_as_laid_between_film_shortest_in_plane_bond_and_face_shortest_repeat_degrees": 8.9, "k_mesh": [4, 2, 1], "crystals": ["Pd₂Si is indexed in P-62m, with a = 6.460 Å, c = 3.479 Å, as DFT relaxed it. It started from the Crystallography Open Database's entry 9017376, which PET-MAD relaxed first."], "structure_relaxed_by_PET_MAD": {"cell_angstrom": [[-3.23, 5.595, 0.0], [-12.92, -11.189, 0.0], [0.0, 0.0, 28.214]], "elements": ["Pd", "Pd", "Pd", "Pd", "Pd", "Pd", "Pd", "Pd", "Pd", "Si", "Si", "Si", "Si", "Si", "Si", "Pd", "Pd", "Pd", "Pd", "Pd", "Pd", "Pd", "Pd", "Pd", "Si", "Si", "Si", "Pd", "Pd", "Pd", "Pd", "Pd", "Pd", "Pd", "Pd", "Pd", "Si", "Si", "Si", "Si", "Si", "Si", "Pd", "Pd", "Pd", "Pd", "Pd", "Pd", "Pd", "Pd", "Pd", "Si", "Si", "Si", "Pd", "Pd", "Pd", "Pd", "Pd", "Pd", "Pd", "Pd", "Pd", "Si", "Si", "Si", "Si", "Si", "Si", "Pd", "Pd", "Pd", "Pd", "Pd", "Pd", "Pd", "Pd", "Pd", "Si", "Si", "Si", "Au", "Au", "Au", "Au", "Au", "Au", "Au", "Au", "Au", "Au", "Au", "Au", "Au", "Au", "Au", "Au", "Au", "Au", "Au", "Au", "Au", "Au", "Au", "Au", "Au", "Au", "Au", "Au", "Au", "Au", "Au", "Au", "Au", "Au", "Au", "Au", "Au", "Au", "Au", "Au", "Au", "Au", "Au", "Au", "Au", "Au", "Au", "Au", "Au", "Au", "Au", "Au"], "positions_angstrom": [[-11.467, -5.594, 5.5], [-1.777, 0.001, 5.5], [-8.237, 0.001, 5.5], [-12.033, -9.653, 5.502], [-5.573, 1.537, 5.502], [-8.803, -4.058, 5.502], [-8.804, -7.134, 5.5], [-2.344, 4.056, 5.5], [-5.574, -1.539, 5.5], [-12.921, -7.461, 5.772], [-3.231, -1.866, 5.772], [-9.691, -1.866, 5.772], [-12.923, -3.73, 5.774], [-3.232, 1.864, 5.774], [-6.462, -3.73, 5.774], [-13.637, -5.597, 7.216], [-3.946, -0.002, 7.216], [-7.177, -5.597, 7.216], [-10.949, -7.772, 7.216], [-4.488, 3.417, 7.216], [-7.719, -2.178, 7.216], [-10.95, -3.418, 7.217], [-1.259, 2.177, 7.217], [-4.489, -3.418, 7.217], [-9.691, -5.596, 7.144], [-0.001, -0.001, 7.144], [-6.461, -0.001, 7.144], [-11.4, -5.595, 8.963], [-1.71, 0.0, 8.963], [-8.17, -0.0, 8.963], [-12.066, -9.709, 8.963], [-5.605, 1.481, 8.963], [-8.835, -4.114, 8.963], [-8.835, -7.076, 8.963], [-2.375, 4.114, 8.963], [-5.605, -1.481, 8.963], [-12.92, -7.46, 8.963], [-3.23, -1.865, 8.963], [-9.69, -1.865, 8.963], [-12.92, -3.73, 8.963], [-3.23, 1.865, 8.963], [-6.46, -3.73, 8.963], [-13.591, -5.514, 10.715], [-3.928, -0.044, 10.716], [-7.109, -5.626, 10.728], [-11.022, -7.815, 10.713], [-4.518, 3.411, 10.737], [-7.689, -2.248, 10.745], [-10.945, -3.396, 10.693], [-1.243, 2.254, 10.724], [-4.541, -3.398, 10.737], [-9.687, -5.612, 10.693], [-0.005, 0.054, 10.719], [-6.454, -0.036, 10.725], [-11.368, -5.596, 12.434], [-1.749, 0.09, 12.44], [-8.118, -0.051, 12.488], [-12.071, -9.689, 12.556], [-5.625, 1.457, 12.443], [-8.829, -4.186, 12.453], [-8.875, -7.124, 12.39], [-15.275, -6.965, 12.421], [-5.569, -1.498, 12.561], [-12.9, -7.425, 12.609], [-3.23, -1.84, 12.609], [-9.69, -1.947, 12.506], [-12.94, -3.757, 12.622], [-3.25, 1.945, 12.519], [-6.412, -3.794, 12.645], [-13.526, -5.614, 14.208], [-3.936, 0.2, 14.284], [-7.163, -5.79, 14.08], [-10.903, -7.702, 14.225], [-4.478, 3.513, 14.006], [-7.755, -2.33, 14.135], [-11.016, -3.427, 14.165], [-1.334, 2.332, 14.121], [-4.412, -3.487, 14.26], [-9.637, -5.593, 14.274], [-3.297, 5.667, 14.309], [-6.416, -0.024, 14.317], [-5.752, 1.105, 16.471], [-2.923, -1.632, 16.137], [-3.473, 2.663, 16.316], [-8.204, -0.358, 16.048], [-5.688, -1.77, 16.001], [-9.457, -2.9, 16.366], [-7.043, -4.23, 16.265], [-11.113, -5.4, 16.248], [-11.848, -1.36, 16.191], [-12.747, -7.771, 16.304], [-13.428, -3.737, 16.362], [-14.356, -10.393, 16.32], [-15.054, -6.095, 16.424], [-5.916, 2.874, 18.633], [-3.359, 1.079, 18.535], [-0.902, -0.636, 18.566], [-8.004, 1.109, 18.414], [-5.18, -0.915, 18.572], [-9.713, -1.062, 18.449], [-7.273, -2.702, 18.47], [-11.287, -3.401, 18.489], [-8.862, -5.058, 18.447], [-12.929, -5.656, 18.507], [-10.495, -7.323, 18.461], [-14.588, -7.901, 18.55], [-12.177, -9.553, 18.515], [-5.559, 1.051, 20.664], [-3.074, -0.67, 20.664], [-3.82, 3.203, 20.664], [-7.298, -1.101, 20.664], [-4.814, -2.822, 20.664], [-9.038, -3.253, 20.664], [-6.553, -4.974, 20.664], [-10.777, -5.404, 20.664], [-11.522, -1.531, 20.664], [-12.516, -7.556, 20.664], [-13.262, -3.683, 20.664], [-14.256, -9.708, 20.664], [-15.001, -5.835, 20.664], [-5.932, 2.988, 22.714], [-3.447, 1.266, 22.714], [-0.962, -0.455, 22.714], [-7.671, 0.836, 22.714], [-5.186, -0.886, 22.714], [-9.41, -1.316, 22.714], [-6.926, -3.037, 22.714], [-11.15, -3.468, 22.714], [-8.665, -5.189, 22.714], [-12.889, -5.62, 22.714], [-10.404, -7.341, 22.714], [-14.628, -7.771, 22.714], [-12.144, -9.493, 22.714]]}, "structure_relaxed_by_DFT": {"cell_angstrom": [[-3.23, 5.595, 0.0], [-12.92, -11.189, 0.0], [0.0, 0.0, 28.214]], "elements": ["Pd", "Pd", "Pd", "Pd", "Pd", "Pd", "Pd", "Pd", "Pd", "Si", "Si", "Si", "Si", "Si", "Si", "Pd", "Pd", "Pd", "Pd", "Pd", "Pd", "Pd", "Pd", "Pd", "Si", "Si", "Si", "Pd", "Pd", "Pd", "Pd", "Pd", "Pd", "Pd", "Pd", "Pd", "Si", "Si", "Si", "Si", "Si", "Si", "Pd", "Pd", "Pd", "Pd", "Pd", "Pd", "Pd", "Pd", "Pd", "Si", "Si", "Si", "Pd", "Pd", "Pd", "Pd", "Pd", "Pd", "Pd", "Pd", "Pd", "Si", "Si", "Si", "Si", "Si", "Si", "Pd", "Pd", "Pd", "Pd", "Pd", "Pd", "Pd", "Pd", "Pd", "Si", "Si", "Si", "Au", "Au", "Au", "Au", "Au", "Au", "Au", "Au", "Au", "Au", "Au", "Au", "Au", "Au", "Au", "Au", "Au", "Au", "Au", "Au", "Au", "Au", "Au", "Au", "Au", "Au", "Au", "Au", "Au", "Au", "Au", "Au", "Au", "Au", "Au", "Au", "Au", "Au", "Au", "Au", "Au", "Au", "Au", "Au", "Au", "Au", "Au", "Au", "Au", "Au", "Au", "Au"], "positions_angstrom": [[-11.467, -5.594, 5.5], [-1.777, 0.001, 5.5], [-8.237, 0.001, 5.5], [-12.033, -9.653, 5.502], [-5.573, 1.537, 5.502], [-8.803, -4.058, 5.502], [-8.804, -7.134, 5.5], [-2.344, 4.056, 5.5], [-5.574, -1.539, 5.5], [-12.921, -7.461, 5.772], [-3.231, -1.866, 5.772], [-9.691, -1.866, 5.772], [-12.923, -3.73, 5.774], [-3.232, 1.864, 5.774], [-6.462, -3.73, 5.774], [-13.637, -5.597, 7.216], [-3.946, -0.002, 7.216], [-7.177, -5.597, 7.216], [-10.949, -7.772, 7.216], [-4.488, 3.417, 7.216], [-7.719, -2.178, 7.216], [-10.95, -3.418, 7.217], [-1.259, 2.177, 7.217], [-4.489, -3.418, 7.217], [-9.691, -5.596, 7.144], [-0.001, -0.001, 7.144], [-6.461, -0.001, 7.144], [-11.4, -5.595, 8.963], [-1.71, 0.0, 8.963], [-8.17, 0.0, 8.963], [-12.066, -9.709, 8.963], [-5.605, 1.481, 8.963], [-8.835, -4.114, 8.963], [-8.835, -7.076, 8.963], [-2.375, 4.114, 8.963], [-5.605, -1.481, 8.963], [-12.92, -7.46, 8.963], [-3.23, -1.865, 8.963], [-9.69, -1.865, 8.963], [-12.92, -3.73, 8.963], [-3.23, 1.865, 8.963], [-6.46, -3.73, 8.963], [-13.588, -5.512, 10.687], [-3.924, -0.026, 10.681], [-7.123, -5.633, 10.701], [-11.02, -7.802, 10.683], [-4.509, 3.409, 10.716], [-7.663, -2.268, 10.735], [-10.934, -3.391, 10.668], [-1.242, 2.248, 10.702], [-4.55, -3.402, 10.705], [-9.696, -5.614, 10.673], [-0.005, 0.054, 10.696], [-6.455, -0.044, 10.698], [-11.372, -5.597, 12.409], [-1.758, 0.078, 12.406], [-8.125, -0.056, 12.426], [-12.054, -9.691, 12.495], [-5.643, 1.45, 12.386], [-8.841, -4.199, 12.423], [-8.878, -7.136, 12.359], [-15.264, -6.974, 12.372], [-5.537, -1.481, 12.528], [-12.894, -7.428, 12.497], [-3.222, -1.868, 12.458], [-9.693, -1.954, 12.414], [-12.927, -3.764, 12.53], [-3.248, 1.932, 12.408], [-6.422, -3.788, 12.527], [-13.539, -5.628, 14.15], [-3.928, 0.323, 14.245], [-7.147, -5.806, 14.004], [-10.937, -7.717, 14.167], [-4.475, 3.466, 13.9], [-7.752, -2.329, 14.036], [-11.024, -3.432, 14.117], [-1.303, 2.323, 14.039], [-4.483, -3.534, 14.2], [-9.622, -5.628, 14.23], [-3.281, 5.638, 14.22], [-6.407, -0.004, 14.249], [-5.688, 1.118, 16.375], [-3.015, -1.729, 15.903], [-3.41, 2.771, 16.197], [-8.215, -0.392, 15.941], [-5.732, -1.768, 15.909], [-9.389, -2.986, 16.262], [-6.982, -4.228, 16.133], [-11.119, -5.439, 16.146], [-11.777, -1.404, 16.106], [-12.82, -7.744, 16.181], [-13.398, -3.698, 16.261], [-14.557, -10.538, 16.091], [-15.094, -5.946, 16.36], [-5.972, 2.963, 18.437], [-3.393, 1.165, 18.361], [-0.954, -0.547, 18.406], [-7.821, 0.946, 18.33], [-5.165, -0.874, 18.402], [-9.612, -1.153, 18.308], [-7.084, -2.846, 18.399], [-11.256, -3.418, 18.326], [-8.784, -5.096, 18.279], [-12.933, -5.627, 18.344], [-10.479, -7.294, 18.304], [-14.624, -7.825, 18.39], [-12.21, -9.479, 18.329], [-5.596, 1.077, 20.424], [-3.112, -0.645, 20.424], [-3.857, 3.229, 20.424], [-7.336, -1.075, 20.424], [-4.851, -2.796, 20.424], [-9.075, -3.227, 20.424], [-6.59, -4.948, 20.424], [-10.814, -5.379, 20.424], [-11.56, -1.505, 20.424], [-12.554, -7.53, 20.424], [-13.299, -3.657, 20.424], [-14.293, -9.682, 20.424], [-15.038, -5.809, 20.424], [-5.969, 3.014, 22.474], [-3.484, 1.292, 22.474], [-1.0, -0.429, 22.474], [-7.708, 0.862, 22.474], [-5.224, -0.86, 22.474], [-9.448, -1.29, 22.474], [-6.963, -3.012, 22.474], [-11.187, -3.442, 22.474], [-8.702, -5.163, 22.474], [-12.926, -5.594, 22.474], [-10.442, -7.315, 22.474], [-14.666, -7.746, 22.474], [-12.181, -9.467, 22.474]]}, "notes_on_the_results": {"warnings": ["The first layer's atoms have moved sideways against one another by 0.7 Å in rms, so that layer has turned or rearranged under the rest of the film, and the results are for that structure. In PET-MAD this placing takes 2.14 J/m² to part, against a median of 2.14 for all 16."]}, "run_times": ["search of a film's placings with PET-MAD (133 atoms): 95 s on 16 vCPUs (Intel Xeon).", "r²SCAN+rVV10 relaxation of a slab, 5 runs (52 to 133 atoms): 82 to 1,134 s each on 16 vCPUs (AMD EPYC, Intel Xeon)."]}